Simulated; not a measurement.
{"series": "Zr(MeCp)2* → Zr(cyclo[C(CH2)CHCHCHCH])(MeCp)* + H* (MeCp is methylcyclopentadienyl, C6H7), on the clean faces of conductors", "what_changes": "the face", "about": "These values are gathered from the members' own records, and the series may have further members that aren't given here. A pair of members is compared in the methods that have both. The methods disagree on it if two put it in opposite orders, each by more than any stated margin, and it's otherwise too close to tell if one is within that margin. Signs are counted likewise. A percentage is null where the mean size is within the margin. Agreement between methods doesn't show that they're right.", "quantities": [{"quantity": "the reaction's energy, in eV", "methods_and_checks": ["Plane-wave PAW DFT. rev-vdW-DF2 made the structures and vibrations, from starts that learned potentials proposed, and r²SCAN+rVV10, optB88-vdW and RPBE are single points on those structures. optB88-vdW is close kin to rev-vdW-DF2, so their agreement shows little, and RPBE has no dispersion, so it binds large fragments too weakly. A star marks what is adsorbed. Each fragment is alone in its cell on a clean face, where a film that grows is crowded and rough. Energies are electronic, with no zero-point energy unless they say so. Against 9 binding energies of H, O and small molecules on Ru, Rh and Ir, derived from measurements, the mean absolute error was 0.33 eV (29% of the mean size) in rev-vdW-DF2, 0.49 (43%) in r²SCAN+rVV10, 0.33 (29%) in optB88-vdW and 0.29 (25%) in RPBE. In rev-vdW-DF2, all of them were too strong. RPBE's error is mostly that of NH₃ and two alkanes, which it binds too weakly or not at all. In rev-vdW-DF2, 7 differences between them of over 0.2 eV (0.61 on average) were 25% off, and 100% had the right sign. So rev-vdW-DF2 missed our pass mark (0.2 eV and 25%, with differences under 50% off and 85% right in sign). Trends between faces are barely tested. No measured case had a halogen, a precursor or a large ligand, or was on Mo or a compound. In all 26 whole reactions that were checked against tabulated enthalpies (of metal halides, carbonyls and RuO₄), all four methods put the way from the gaseous precursor to the film too far uphill, by a mean 1.6 to 1.9 eV a molecule (47% to 57% of the mean size). Their spread doesn't show this error, and how it's shared among the steps is unknown."], "members": [{"member": "D0₂₃-ZrAl₃(110)", "rev-vdW-DF2": 0.45, "r²SCAN+rVV10": 0.49, "optB88-vdW": 0.44, "RPBE": 0.62}, {"member": "ZrSi₂(021)", "rev-vdW-DF2": -0.32, "r²SCAN+rVV10": -0.48, "optB88-vdW": -0.27, "RPBE": -0.11}], "agreement": {"margin": 0.05, "all methods but RPBE": {"on_each_member's_sign": {"agree": 2, "disagree": 0}, "on_each_pair's_order": {"agree": 1, "disagree": 0}}, "all methods": {"on_each_member's_sign": {"agree": 2, "disagree": 0}, "on_each_pair's_order": {"agree": 1, "disagree": 0}}, "r²SCAN+rVV10 against rev-vdW-DF2": {"on_each_member's_sign": {"agree": 2, "disagree": 0}, "on_each_pair's_order": {"agree": 1, "disagree": 0}, "mean_difference": -0.06, "mean_absolute_difference_as_percent_of_the_mean_size": 26.0, "mean_absolute_difference_in_changes_between_members_as_percent_of_their_mean_size": 26.0}, "optB88-vdW against rev-vdW-DF2": {"on_each_member's_sign": {"agree": 2, "disagree": 0}, "on_each_pair's_order": {"agree": 1, "disagree": 0}, "mean_difference": 0.02, "mean_absolute_difference_as_percent_of_the_mean_size": 7.8, "mean_absolute_difference_in_changes_between_members_as_percent_of_their_mean_size": 7.8}, "RPBE against rev-vdW-DF2": {"on_each_member's_sign": {"agree": 2, "disagree": 0}, "on_each_pair's_order": {"agree": 1, "disagree": 0}, "mean_difference": 0.19, "mean_absolute_difference_as_percent_of_the_mean_size": 49.4, "mean_absolute_difference_in_changes_between_members_as_percent_of_their_mean_size": 5.2}}}, {"quantity": "the barrier, as the rise from the reactants to the highest of them, the top and the products, in eV", "methods_and_checks": ["Plane-wave PAW DFT. rev-vdW-DF2 made the structures and vibrations, from starts that learned potentials proposed, and r²SCAN+rVV10, optB88-vdW and RPBE are single points on those structures. optB88-vdW is close kin to rev-vdW-DF2, so their agreement shows little, and RPBE has no dispersion, so it binds large fragments too weakly. A star marks what is adsorbed. Each fragment is alone in its cell on a clean face, where a film that grows is crowded and rough. Energies are electronic, with no zero-point energy unless they say so. Against 15 barriers of small molecules on Ru, Rh, Ir and NiAl, derived from measurements (three are those of functionals that match molecular beams, one of them RPBE), the mean absolute error was 0.41 eV (46% of the mean size) in rev-vdW-DF2, 0.50 (55%) in r²SCAN+rVV10, 0.35 (39%) in optB88-vdW and 0.16 (18%) in RPBE. On average rev-vdW-DF2 put the 7 from the gas 0.56 eV (77%) too low, the 5 splittings on the surface 0.29 eV (31%) too low and the 3 recombinations 0.28 eV (22%) too high. In rev-vdW-DF2, 29 differences between them of over 0.2 eV (0.87 on average) were 58% off, and 86% had the right sign. So rev-vdW-DF2 missed our pass mark (0.2 eV and 25%, with differences under 50% off and 85% right in sign). RPBE met it. Trends between faces are barely tested. No measured case had a halogen, a precursor or a large ligand, or was on Mo or a silicide. In all 26 whole reactions that were checked against tabulated enthalpies (of metal halides, carbonyls and RuO₄), all four methods put the way from the gaseous precursor to the film too far uphill, by a mean 1.6 to 1.9 eV a molecule (47% to 57% of the mean size). Their spread doesn't show this error, and how it's shared among the steps is unknown."], "members": [{"member": "D0₂₃-ZrAl₃(110)", "rev-vdW-DF2": 1.27, "r²SCAN+rVV10": 1.38, "optB88-vdW": 1.28, "RPBE": 1.41}, {"member": "ZrSi₂(021)", "rev-vdW-DF2": 1.21, "r²SCAN+rVV10": 1.31, "optB88-vdW": 1.32, "RPBE": 1.5}], "agreement": {"margin": 0.05, "all methods but RPBE": {"on_each_member's_sign": {"agree": 2, "disagree": 0}, "on_each_pair's_order": {"agree": 0, "disagree": 0, "too_close_to_tell": 1}}, "all methods": {"on_each_member's_sign": {"agree": 2, "disagree": 0}, "on_each_pair's_order": {"agree": 0, "disagree": 1}}, "r²SCAN+rVV10 against rev-vdW-DF2": {"on_each_member's_sign": {"agree": 2, "disagree": 0}, "on_each_pair's_order": {"agree": 1, "disagree": 0}, "mean_difference": 0.105, "mean_absolute_difference_as_percent_of_the_mean_size": 8.5, "mean_absolute_difference_in_changes_between_members_as_percent_of_their_mean_size": 16.7}, "optB88-vdW against rev-vdW-DF2": {"on_each_member's_sign": {"agree": 2, "disagree": 0}, "on_each_pair's_order": {"agree": 0, "disagree": 0, "too_close_to_tell": 1}, "mean_difference": 0.06, "mean_absolute_difference_as_percent_of_the_mean_size": 4.8, "mean_absolute_difference_in_changes_between_members_as_percent_of_their_mean_size": 166.7}, "RPBE against rev-vdW-DF2": {"on_each_member's_sign": {"agree": 2, "disagree": 0}, "on_each_pair's_order": {"agree": 0, "disagree": 1}, "mean_difference": 0.215, "mean_absolute_difference_as_percent_of_the_mean_size": 17.3, "mean_absolute_difference_in_changes_between_members_as_percent_of_their_mean_size": 250.0}}}]}